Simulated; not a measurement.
{"formula": "CsTlBr2", "space_group": "R-3m", "property": "refractive index and optical absorption", "method": {"name": "r²SCAN+rVV10 by independent particles, moved to HSE06's gap, without excitons, local fields, phonons or spin–orbit coupling", "program": "dft", "known_error": "In our tests on 54 crystals with direct gaps over 1.2 eV, it missed the refractive index measured below the gap by 3% on average, while Abbe numbers were about a quarter too high, and absorption near the edge was often only half the measured."}, "notes": ["If p, d or f levels of Tl form a band edge, spin–orbit coupling mixes them, which can shrink the spread between polarisations.", "The onsets share the error of HSE06's gap. In our tests on ten halides of Tl or Pb, HSE06 without spin–orbit coupling missed the measured gap by 0.3 eV on average, either way.", "In our tests on five halides of Tl or Pb, HSE06's gap with the coupling was 0.4 to 1.0 eV narrower than the measured one.", "Coordinates of k are in the reciprocal axes of the conventional cell.", "The remaining notes are on the crystal's structure and ground state.", "Without spin–orbit coupling, the gap in r²SCAN+rVV10 of a halide of Tl or Pb is typically about 10% too narrow.", "With spin–orbit coupling a gap in r²SCAN+rVV10 is usually too narrow, so it needn't be nearer the real one than the gap without."], "caution": "Some of these results are doubtful; see the notes after them.", "structure": {"cell": {"a": 4.886, "c": 23.87}, "sites": [["Cs", "3a", 0, 0, 0], ["Tl", "3b", 0, 0, 0.5], ["Br", "6c", 0, 0, 0.242]], "relaxed_in": "r²SCAN+rVV10", "starting_structure": "a calculated one from the Alexandria database"}, "values": {"refractive_index_at_long_wavelengths": 1.86, "electronic_permittivity": 3.46, "refractive_index_at_589_nm": 1.91, "refractive_index_at_589_nm_by_polarisation": {"across c": 1.92, "along c": 1.9}, "birefringence_at_long_wavelengths": 0.021, "birefringence_at_589_nm": 0.025, "abbe_number": 22, "onset_of_direct_absorption_at_1_per_μm_eV": 4.43, "onset_above_band_gap_eV": 0.39, "onset_of_direct_absorption_at_10_per_μm_eV": 4.87, "direct_absorption_at_589_nm_per_μm": 0, "efficiency_of_an_ideal_solar_cell_0.5_μm_thick_by_direct_absorption_percent": 0.0}, "ground_state": {"method": "r²SCAN+rVV10", "program": "dft", "energy_above_hull_meV_per_atom": 48, "magnetic_order": "none"}, "notes_on_the_results": {"notes": ["Every transition is moved up by 0.57 eV, which makes the least direct gap 4.27 eV, as in HSE06. The band gap in HSE06 is 4.04 eV, and without phonons nothing is absorbed between the two.", "The transition across r²SCAN+rVV10's least direct gap, at the zone-boundary point k = (0, 0, 1.5), is allowed: its Kane energy 2|p|²/m is 1.14 eV, as a mean over polarisations (0.00 across c and 3.4 along c).", "Some polarisation reaches 1 per μm at 4.29 eV, and at 4.73 eV all of them do, a spread of 0.43 eV. By axis, it is first reached at 4.73 eV across c and 4.29 eV along c.", "Up to 11 eV, the mean ε₂, smoothed by 0.1 eV, has 6 peaks, of which the lowest in energy and the most prominent are 6.2 at 5.9 eV, 7.9 at 6.6 eV, 5.1 at 7.4 eV and 2.9 at 10.3 eV.", "Spin–orbit coupling, which is left out, narrows the least direct gap by 0.24 eV, and may move the onsets by as much."]}, "run_times": {"this_property": ["HSE06 single point with band energies (4 atoms, 32 k-points, bands at 1 k-point): 5 s on 16 vCPUs (AMD EPYC).", "r²SCAN+rVV10 single point with independent-particle optics (4 atoms, 108 k-points, 46 bands, k·p interpolation between the k-points): 20 s on 4 vCPUs (Intel Xeon).", "r²SCAN+rVV10 single point with independent-particle optics (4 atoms, 108 k-points, 1 k-point for the optics, 14 empty bands): 21 s on 4 vCPUs (Intel Xeon).", "Together these used 4.1 vCPU-minutes."]}}